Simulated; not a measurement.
{"material": "amorphous Mg₀.₇Hf₀.₃O₁.₃ on SiGe", "family": "amorphous insulators on silicon, germanium and other cubic channels", "design": {"channel": "SiGe", "host": "Mg", "guest": "Hf", "share": 0.3, "nitrogen": 0}, "what": "one periodic stack of amorphous Mg₀.₇Hf₀.₃O₁.₃ and SiGe(001), with two interfaces", "formula": "Hf18Mg42Ge44O94Si44", "method": "A stack is periodic, with two abrupt interfaces on SiGe(001), and has no native oxide, interlayer, hydrogen or fixed charge. The insulator has just enough extra anions to take the electrons of the faces' cut bonds. The channel is an unstrained, ordered cell of eight atoms, and not a random alloy. The insulator was melted and quenched between the faces by the learned potential PET-MAD, with every mass set to 25 u, under restraints that keep the channel whole, its back bonds free of anions, the anions apart and the film unpolarised. Then r²SCAN relaxed it for up to about eight steps at one k-point, with the channel's inner planes held, and lined up the two sides by the potentials at their atoms. The insulator's edges are medians over 6 cells of the glass alone, which PET-MAD quenched and r²SCAN relaxed. They are from PBE0 with 1/ε∞ of exact exchange, in one snapshot of PET-MAD's zero-point and 300 K vibrations. The channel's edges are HSE06's at r²SCAN's lattice, with the valence edge raised as spin–orbit coupling raises r²SCAN's. The code is our DFT code, but for the channel's lattice and spin–orbit shift and the glass's ε∞, which are VASP's.", "check_against_measurements": {"summary": "This method failed its check, against internal photoemission from one group on 12 channels and photoemission from seven groups on silicon. Between channels, a change in the insulator's conduction edge over the channel's valence edge was 0.68 eV off (root mean square), where 0.5 was allowed and predicting no change gives 0.70. A change of insulator was 0.69 eV off for electrons, against 0.64, and 0.87 for holes, against 0.92. Without silica, both were about twice as far off as predicting no change. Against internal photoemission, the conduction edges of insulators other than silica lay 0.5 eV too low on silicon, on average, and 0.5 eV too high on germanium. Barriers for holes were 0.7 eV too high on average, and Al₂O₃'s and HfO₂'s on silicon 0.9 to 2.3 eV too high. Nine of the alloy channels weren't compared, SiGe among them. The channel's gap, which the barrier for electrons subtracts, is unchecked, as are the density, the permittivity and the bonds.", "properties": {}}, "caveats": ["The potential feels no long-range field, and it sets where the ions near the interface end up, and so the interface's dipole. Melting eight pairs again in r²SCAN moved their mean barriers by up to 0.7 eV, and the standard errors leave that out.", "A stack has a gap if r²SCAN gives it over 0.3 eV at its one k-point. The others are averaged in, and the mean is unsound if they are the majority.", "By our own rule, a cell is partly crystallised if its cations' strongest Bragg peak is over half a perfect crystal's. Glassy ones have 0.15 to 0.4 of it, and some lie between.", "The hybrid's gaps of these glasses can miss those of real films by about 2 eV either way. Silica's is 9.9 eV against a measured 8.9 (Afanas'ev and Stesmans, 2000)."], "this_stack": {"electron_barrier_ev": 1.973, "hole_barrier_ev": 3.145, "r2scan_gap_at_one_k_point_ev": 1.147}, "mean_of_all_stacks": {"electron_barrier_ev": 1.833, "hole_barrier_ev": 3.284, "percent_with_a_gap": 90.0}, "partly_crystallised": false, "strongest_bragg_peak_of_the_cations": 0.262, "mean_atom_of_the_channel_faces": {"bonds_to_insulator_anions": 2.062, "bonds_to_insulator_cations": 0.188, "bonds_along_the_face": 0.0, "share_with_under_four_bonds": 0.0}, "largest_force_left_ev_angstrom": 0.121, "quench_ps": 14.7, "structure_from_learned_potential": {"lattice_angstrom": [[11.106, 0.0, 0.0], [0.0, 11.106, 0.0], [0.0, 0.0, 30.816]], "sites_fractional": [["Si", 0.0308, 0.0198, 0.4481], ["Ge", 0.242, 0.2348, 0.4548], ["Si", 0.9867, 0.4954, 0.4517], ["Ge", 0.275, 0.7808, 0.4551], ["Si", 0.4882, 0.9893, 0.4537], ["Ge", 0.7866, 0.2633, 0.4502], ["Si", 0.5267, 0.5132, 0.4514], ["Ge", 0.7327, 0.7351, 0.4459], ["Si", 0.1231, 0.3776, 0.4095], ["Ge", 0.3807, 0.124, 0.4071], ["Si", 0.1312, 0.8779, 0.4055], ["Ge", 0.384, 0.6255, 0.4093], ["Si", 0.6279, 0.3719, 0.4075], ["Ge", 0.8921, 0.1238, 0.4032], ["Si", 0.6181, 0.8811, 0.4059], ["Ge", 0.882, 0.6245, 0.4036], ["Si", 0.0101, 0.2555, 0.36], ["Ge", 0.2511, 0.0042, 0.3601], ["Si", 0.007, 0.7522, 0.3611], ["Ge", 0.2482, 0.503, 0.3636], ["Si", 0.5052, 0.2489, 0.3622], ["Ge", 0.7485, 0.0027, 0.3615], ["Si", 0.5018, 0.752, 0.3611], ["Ge", 0.7478, 0.4995, 0.3605], ["Si", 0.1223, 0.125, 0.3154], ["Ge", 0.3778, 0.375, 0.3154], ["Si", 0.1223, 0.625, 0.3154], ["Ge", 0.3778, 0.875, 0.3154], ["Si", 0.6223, 0.125, 0.3154], ["Ge", 0.8778, 0.375, 0.3154], ["Si", 0.6223, 0.625, 0.3154], ["Ge", 0.8778, 0.875, 0.3154], ["Si", 0.0027, 0.0, 0.2703], ["Ge", 0.2472, 0.25, 0.2703], ["Si", 0.0027, 0.5, 0.2703], ["Ge", 0.2472, 0.75, 0.2703], ["Si", 0.5027, 0.0, 0.2703], ["Ge", 0.7472, 0.25, 0.2703], ["Si", 0.5027, 0.5, 0.2703], ["Ge", 0.7472, 0.75, 0.2703], ["Si", 0.1223, 0.375, 0.2253], ["Ge", 0.3778, 0.125, 0.2253], ["Si", 0.1223, 0.875, 0.2253], ["Ge", 0.3778, 0.625, 0.2253], ["Si", 0.6223, 0.375, 0.2253], ["Ge", 0.8778, 0.125, 0.2253], ["Si", 0.6223, 0.875, 0.2253], ["Ge", 0.8778, 0.625, 0.2253], ["Si", 0.0027, 0.25, 0.1802], ["Ge", 0.2472, 0.0, 0.1802], ["Si", 0.0027, 0.75, 0.1802], ["Ge", 0.2472, 0.5, 0.1802], ["Si", 0.5027, 0.25, 0.1802], ["Ge", 0.7472, 0.0, 0.1802], ["Si", 0.5027, 0.75, 0.1802], ["Ge", 0.7472, 0.5, 0.1802], ["Si", 0.1223, 0.125, 0.1352], ["Ge", 0.3778, 0.375, 0.1352], ["Si", 0.1223, 0.625, 0.1352], ["Ge", 0.3778, 0.875, 0.1352], ["Si", 0.6223, 0.125, 0.1352], ["Ge", 0.8778, 0.375, 0.1352], ["Si", 0.6223, 0.625, 0.1352], ["Ge", 0.8778, 0.875, 0.1352], ["Si", 0.0024, 0.0024, 0.0888], ["Ge", 0.2541, 0.2423, 0.0899], ["Si", 0.003, 0.4988, 0.0886], ["Ge", 0.2468, 0.7487, 0.0882], ["Si", 0.5032, 0.9999, 0.0904], ["Ge", 0.7444, 0.249, 0.0852], ["Si", 0.5, 0.5017, 0.089], ["Ge", 0.7541, 0.7427, 0.092], ["Si", 0.1249, 0.3687, 0.0461], ["Ge", 0.4006, 0.1376, 0.043], ["Si", 0.1242, 0.8783, 0.0435], ["Ge", 0.3816, 0.6292, 0.0421], ["Si", 0.6061, 0.3748, 0.0401], ["Ge", 0.8869, 0.1287, 0.0395], ["Si", 0.6304, 0.8697, 0.0501], ["Ge", 0.8839, 0.6297, 0.0429], ["Si", 0.0398, 0.2335, 0.9952], ["Ge", 0.2487, 0.0172, 0.0007], ["Si", 0.99, 0.7719, 0.9978], ["Ge", 0.2665, 0.4754, 0.0005], ["Si", 0.4825, 0.3108, 0.9783], ["Ge", 0.7735, 0.9668, 0.0019], ["Si", 0.521, 0.7527, 0.0014], ["Ge", 0.7252, 0.5238, 0.0016], ["O", 0.2246, 0.4514, 0.7409], ["O", 0.0125, 0.4523, 0.6672], ["Hf", 0.5374, 0.9033, 0.8064], ["O", 0.8204, 0.9804, 0.7318], ["Mg", 0.5285, 0.6388, 0.6994], ["O", 0.1591, 0.4726, 0.8719], ["Mg", 0.9742, 0.2951, 0.635], ["Mg", 0.4944, 0.0951, 0.6285], ["O", 0.7493, 0.1999, 0.9011], ["O", 0.2464, 0.9235, 0.7286], ["O", 0.9683, 0.6611, 0.8645], ["Mg", 0.4979, 0.654, 0.8384], ["O", 0.1552, 0.2855, 0.6224], ["O", 0.0202, 0.6088, 0.5913], ["O", 0.6102, 0.6416, 0.9838], ["O", 0.4741, 0.4577, 0.6876], ["O", 0.0519, 0.0915, 0.5681], ["Mg", 0.3704, 0.6119, 0.5998], ["Mg", 0.6479, 0.6451, 0.5327], ["O", 0.9363, 0.3909, 0.5819], ["Mg", 0.5857, 0.2634, 0.9018], ["O", 0.895, 0.8732, 0.9769], ["Mg", 0.3486, 0.4241, 0.5335], ["O", 0.6309, 0.5104, 0.8639], ["O", 0.7132, 0.9895, 0.949], ["Hf", 0.3558, 0.3448, 0.6489], ["O", 0.9902, 0.3065, 0.954], ["O", 0.6297, 0.6134, 0.4654], ["O", 0.8885, 0.6682, 0.6567], ["Hf", 0.5447, 0.4088, 0.8176], ["Mg", 0.1755, 0.0836, 0.9093], ["O", 0.4947, 0.3211, 0.7627], ["Mg", 0.2894, 0.7772, 0.7646], ["O", 0.282, 0.0164, 0.5511], ["Mg", 0.5925, 0.3219, 0.7065], ["O", 0.53, 0.5628, 0.7798], ["O", 0.2183, 0.7402, 0.883], ["O", 0.4736, 0.4604, 0.4944], ["O", 0.4816, 0.7355, 0.6481], ["O", 0.8497, 0.7778, 0.7711], ["O", 0.5169, 0.1852, 0.9535], ["Hf", 0.3381, 0.0796, 0.7324], ["Mg", 0.91, 0.0926, 0.5335], ["Mg", 0.6735, 0.8423, 0.8869], ["Hf", 0.0284, 0.7668, 0.6281], ["O", 0.5184, 0.9611, 0.5817], ["O", 0.9575, 0.9031, 0.6621], ["Mg", 0.8588, 0.3646, 0.7941], ["Hf", 0.059, 0.3127, 0.8676], ["O", 0.2408, 0.5374, 0.5588], ["Mg", 0.1203, 0.6542, 0.5376], ["O", 0.4747, 0.8501, 0.9659], ["O", 0.8969, 0.399, 0.8732], ["Mg", 0.8397, 0.368, 0.5312], ["Hf", 0.8137, 0.5617, 0.8662], ["O", 0.7484, 0.4503, 0.6444], ["O", 0.8835, 0.3957, 0.4691], ["O", 0.3032, 0.266, 0.5069], ["Mg", 0.6964, 0.6762, 0.7754], ["Hf", 0.8447, 0.5543, 0.6016], ["O", 0.8401, 0.9189, 0.8713], ["Mg", 0.6143, 0.81, 0.6126], ["Mg", 0.0548, 0.119, 0.7924], ["O", 0.7971, 0.9959, 0.567], ["Mg", 0.594, 0.1704, 0.7798], ["O", 0.2331, 0.155, 0.7816], ["O", 0.3639, 0.1951, 0.6019], ["O", 0.4504, 0.0628, 0.7838], ["Mg", 0.1219, 0.4593, 0.6002], ["Mg", 0.7674, 0.1636, 0.8404], ["O", 0.4447, 0.995, 0.6822], ["O", 0.7556, 0.7753, 0.4995], ["O", 0.6583, 0.155, 0.7214], ["O", 0.6416, 0.7663, 0.829], ["O", 0.3381, 0.3311, 0.9858], ["Hf", 0.3652, 0.8432, 0.9001], ["O", 0.9725, 0.9664, 0.4924], ["Mg", 0.4125, 0.1526, 0.5391], ["Mg", 0.5377, 0.0117, 0.9444], ["O", 0.01, 0.1402, 0.885], ["O", 0.2812, 0.9699, 0.946], ["Mg", 0.2318, 0.6077, 0.8362], ["Mg", 0.1203, 0.6147, 0.9125], ["Hf", 0.8491, 0.1588, 0.7213], ["Hf", 0.8504, 0.9391, 0.7986], ["Hf", 0.3302, 0.8271, 0.6684], ["O", 0.2617, 0.9863, 0.8625], ["O", 0.4949, 0.713, 0.5562], ["O", 0.7948, 0.2073, 0.5056], ["Hf", 0.1974, 0.1154, 0.6031], ["O", 0.7094, 0.6276, 0.7138], ["O", 0.7154, 0.476, 0.557], ["O", 0.1316, 0.1159, 0.4665], ["O", 0.6772, 0.0286, 0.8134], ["O", 0.8208, 0.5453, 0.8019], ["O", 0.4716, 0.6959, 0.8994], ["O", 0.2543, 0.5003, 0.6467], ["Hf", 0.6099, 0.364, 0.5999], ["O", 0.4584, 0.2791, 0.8575], ["O", 0.7035, 0.9051, 0.6564], ["O", 0.3899, 0.7949, 0.8183], ["O", 0.9922, 0.5816, 0.7354], ["O", 0.2464, 0.5139, 0.9448], ["O", 0.401, 0.8816, 0.4748], ["O", 0.5319, 0.0643, 0.4957], ["O", 0.7556, 0.7084, 0.5821], ["Hf", 0.3868, 0.8571, 0.5526], ["Mg", 0.8337, 0.0053, 0.6308], ["O", 0.0407, 0.572, 0.49], ["Mg", 0.8199, 0.8139, 0.6989], ["O", 0.223, 0.7876, 0.5106], ["O", 0.5181, 0.9442, 0.8831], ["O", 0.2339, 0.2482, 0.8849], ["Mg", 0.1184, 0.9448, 0.5337], ["O", 0.5415, 0.2623, 0.6497], ["O", 0.1572, 0.7312, 0.6713], ["O", 0.4489, 0.4372, 0.5931], ["Mg", 0.1614, 0.286, 0.7453], ["Mg", 0.1529, 0.8581, 0.8365], ["Mg", 0.5957, 0.5816, 0.9226], ["O", 0.8751, 0.1434, 0.7915], ["O", 0.0272, 0.9488, 0.8052], ["O", 0.3803, 0.5034, 0.8439], ["Mg", 0.8517, 0.8353, 0.5459], ["O", 0.3501, 0.6887, 0.7157], ["O", 0.1323, 0.1265, 0.9772], ["O", 0.1525, 0.7121, 0.7952], ["O", 0.5891, 0.2173, 0.5657], ["O", 0.0413, 0.1453, 0.7255], ["O", 0.0288, 0.7085, 0.953], ["O", 0.5795, 0.8466, 0.7485], ["O", 0.3043, 0.2311, 0.6982], ["O", 0.4972, 0.4054, 0.9345], ["Mg", 0.8366, 0.3323, 0.9285], ["Mg", 0.398, 0.473, 0.7441], ["O", 0.2032, 0.9895, 0.6484], ["O", 0.8706, 0.1652, 0.6561], ["O", 0.6902, 0.2995, 0.814], ["Hf", 0.1442, 0.5563, 0.6981], ["Hf", 0.85, 0.5172, 0.7019], ["Mg", 0.6229, 0.9756, 0.7069], ["Mg", 0.9072, 0.78, 0.9086], ["Mg", 0.9773, 0.6654, 0.7922], ["Hf", 0.3281, 0.4027, 0.8953], ["O", 0.0224, 0.8268, 0.5664], ["O", 0.7471, 0.4703, 0.9476], ["O", 0.0445, 0.3083, 0.8046], ["O", 0.2931, 0.7893, 0.602], ["Mg", 0.3348, 0.137, 0.8349], ["O", 0.7521, 0.6936, 0.9073], ["Mg", 0.0848, 0.9868, 0.6969], ["Mg", 0.6495, 0.0638, 0.544], ["Mg", 0.855, 0.0567, 0.9114], ["O", 0.8214, 0.3522, 0.7303]]}, "structure_after_r2scan": {"lattice_angstrom": [[11.106, 0.0, 0.0], [0.0, 11.106, 0.0], [0.0, 0.0, 30.816]], "sites_fractional": [["Si", 0.0293, 0.0205, 0.4476], ["Ge", 0.2406, 0.2335, 0.4545], ["Si", 0.985, 0.4949, 0.4514], ["Ge", 0.2737, 0.7813, 0.4544], ["Si", 0.4868, 0.9876, 0.4531], ["Ge", 0.786, 0.2647, 0.4495], ["Si", 0.526, 0.5132, 0.4514], ["Ge", 0.7316, 0.7345, 0.4459], ["Si", 0.1236, 0.3771, 0.4101], ["Ge", 0.3799, 0.124, 0.4072], ["Si", 0.1295, 0.8772, 0.4054], ["Ge", 0.3823, 0.6257, 0.4096], ["Si", 0.6262, 0.3707, 0.4078], ["Ge", 0.8903, 0.1249, 0.403], ["Si", 0.6187, 0.8797, 0.4061], ["Ge", 0.8811, 0.6257, 0.4038], ["Si", 0.01, 0.2558, 0.36], ["Ge", 0.2506, 0.0033, 0.3599], ["Si", 0.0058, 0.7517, 0.3605], ["Ge", 0.2479, 0.5022, 0.3632], ["Si", 0.5043, 0.2485, 0.3617], ["Ge", 0.748, 0.0016, 0.3611], ["Si", 0.5005, 0.7519, 0.361], ["Ge", 0.7475, 0.4987, 0.3605], ["Si", 0.1223, 0.125, 0.3154], ["Ge", 0.3778, 0.375, 0.3154], ["Si", 0.1223, 0.625, 0.3154], ["Ge", 0.3778, 0.875, 0.3154], ["Si", 0.6223, 0.125, 0.3154], ["Ge", 0.8778, 0.375, 0.3154], ["Si", 0.6223, 0.625, 0.3154], ["Ge", 0.8778, 0.875, 0.3154], ["Si", 0.0027, 0.0, 0.2703], ["Ge", 0.2472, 0.25, 0.2703], ["Si", 0.0027, 0.5, 0.2703], ["Ge", 0.2472, 0.75, 0.2703], ["Si", 0.5027, 0.0, 0.2703], ["Ge", 0.7472, 0.25, 0.2703], ["Si", 0.5027, 0.5, 0.2703], ["Ge", 0.7472, 0.75, 0.2703], ["Si", 0.1223, 0.375, 0.2253], ["Ge", 0.3778, 0.125, 0.2253], ["Si", 0.1223, 0.875, 0.2253], ["Ge", 0.3778, 0.625, 0.2253], ["Si", 0.6223, 0.375, 0.2253], ["Ge", 0.8778, 0.125, 0.2253], ["Si", 0.6223, 0.875, 0.2253], ["Ge", 0.8778, 0.625, 0.2253], ["Si", 0.0027, 0.25, 0.1802], ["Ge", 0.2472, 0.0, 0.1802], ["Si", 0.0027, 0.75, 0.1802], ["Ge", 0.2472, 0.5, 0.1802], ["Si", 0.5027, 0.25, 0.1802], ["Ge", 0.7472, 0.0, 0.1802], ["Si", 0.5027, 0.75, 0.1802], ["Ge", 0.7472, 0.5, 0.1802], ["Si", 0.1223, 0.125, 0.1352], ["Ge", 0.3778, 0.375, 0.1352], ["Si", 0.1223, 0.625, 0.1352], ["Ge", 0.3778, 0.875, 0.1352], ["Si", 0.6223, 0.125, 0.1352], ["Ge", 0.8778, 0.375, 0.1352], ["Si", 0.6223, 0.625, 0.1352], ["Ge", 0.8778, 0.875, 0.1352], ["Si", 0.0004, 0.0031, 0.089], ["Ge", 0.2524, 0.2441, 0.0902], ["Si", 0.0003, 0.5002, 0.0892], ["Ge", 0.2445, 0.7504, 0.0889], ["Si", 0.5, 0.0016, 0.091], ["Ge", 0.7421, 0.2508, 0.0856], ["Si", 0.4974, 0.5031, 0.089], ["Ge", 0.7527, 0.7442, 0.0922], ["Si", 0.1211, 0.3698, 0.0472], ["Ge", 0.3994, 0.1396, 0.0429], ["Si", 0.1221, 0.8793, 0.0435], ["Ge", 0.3763, 0.6305, 0.0421], ["Si", 0.6022, 0.3743, 0.0401], ["Ge", 0.8822, 0.1289, 0.0398], ["Si", 0.6252, 0.8703, 0.0512], ["Ge", 0.8806, 0.6289, 0.0428], ["Si", 0.0351, 0.2355, 0.9967], ["Ge", 0.2456, 0.0207, 0.0015], ["Si", 0.9847, 0.7734, 0.9993], ["Ge", 0.2601, 0.4762, 0.0012], ["Si", 0.4766, 0.3122, 0.9795], ["Ge", 0.766, 0.9678, 0.003], ["Si", 0.5168, 0.7538, 0.0025], ["Ge", 0.7192, 0.5251, 0.0025], ["O", 0.2173, 0.453, 0.7395], ["O", 0.0024, 0.4491, 0.6674], ["Hf", 0.5318, 0.9064, 0.808], ["O", 0.8131, 0.9814, 0.7316], ["Mg", 0.5245, 0.6411, 0.6994], ["O", 0.1535, 0.476, 0.8718], ["Mg", 0.9683, 0.2927, 0.6347], ["Mg", 0.4916, 0.0954, 0.6295], ["O", 0.7425, 0.203, 0.902], ["O", 0.2397, 0.9265, 0.7291], ["O", 0.962, 0.6636, 0.8654], ["Mg", 0.4943, 0.6562, 0.8395], ["O", 0.1486, 0.2838, 0.6217], ["O", 0.0187, 0.6083, 0.5917], ["O", 0.6054, 0.6432, 0.9849], ["O", 0.4682, 0.4596, 0.6877], ["O", 0.0475, 0.0917, 0.5677], ["Mg", 0.3652, 0.6119, 0.5999], ["Mg", 0.645, 0.6445, 0.5326], ["O", 0.9318, 0.3901, 0.5814], ["Mg", 0.5798, 0.2702, 0.9023], ["O", 0.8871, 0.8732, 0.9796], ["Mg", 0.3473, 0.4245, 0.5332], ["O", 0.6236, 0.5134, 0.8645], ["O", 0.7062, 0.9912, 0.9501], ["Hf", 0.3525, 0.3458, 0.649], ["O", 0.9835, 0.309, 0.9561], ["O", 0.6308, 0.6117, 0.465], ["O", 0.8871, 0.668, 0.6566], ["Hf", 0.5371, 0.4123, 0.8176], ["Mg", 0.1689, 0.0884, 0.9098], ["O", 0.4868, 0.3237, 0.7632], ["Mg", 0.2831, 0.781, 0.7654], ["O", 0.2782, 0.0159, 0.5509], ["Mg", 0.5876, 0.3239, 0.7073], ["O", 0.5251, 0.5666, 0.78], ["O", 0.2105, 0.7436, 0.8841], ["O", 0.4739, 0.4644, 0.4953], ["O", 0.4762, 0.7355, 0.6477], ["O", 0.845, 0.7804, 0.772], ["O", 0.5113, 0.1884, 0.9536], ["Hf", 0.3329, 0.0809, 0.7328], ["Mg", 0.9056, 0.0922, 0.5331], ["Mg", 0.6685, 0.8451, 0.8884], ["Hf", 0.0263, 0.768, 0.6281], ["O", 0.5126, 0.963, 0.5818], ["O", 0.9519, 0.9028, 0.6617], ["Mg", 0.8498, 0.3677, 0.7935], ["Hf", 0.052, 0.3169, 0.8674], ["O", 0.2379, 0.5368, 0.5581], ["Mg", 0.1171, 0.6543, 0.5376], ["O", 0.4692, 0.8502, 0.9669], ["O", 0.8915, 0.4035, 0.875], ["Mg", 0.8348, 0.3698, 0.5306], ["Hf", 0.8072, 0.5645, 0.8664], ["O", 0.7428, 0.453, 0.644], ["O", 0.8796, 0.3972, 0.4684], ["O", 0.3016, 0.2657, 0.5067], ["Mg", 0.6892, 0.6826, 0.7755], ["Hf", 0.8426, 0.5549, 0.6017], ["O", 0.8349, 0.9219, 0.8726], ["Mg", 0.6086, 0.8097, 0.612], ["Mg", 0.0466, 0.1234, 0.7917], ["O", 0.7929, 0.9952, 0.5667], ["Mg", 0.5864, 0.1727, 0.7808], ["O", 0.2254, 0.1575, 0.781], ["O", 0.3601, 0.194, 0.6025], ["O", 0.4427, 0.0644, 0.785], ["Mg", 0.1179, 0.4565, 0.5985], ["Mg", 0.7623, 0.1677, 0.841], ["O", 0.4387, 0.995, 0.6828], ["O", 0.7526, 0.7754, 0.4997], ["O", 0.649, 0.155, 0.7223], ["O", 0.6367, 0.7694, 0.8305], ["O", 0.333, 0.3328, 0.9884], ["Hf", 0.3587, 0.8451, 0.9002], ["O", 0.9701, 0.9677, 0.4919], ["Mg", 0.4095, 0.1512, 0.5395], ["Mg", 0.5297, 0.0144, 0.9452], ["O", 0.002, 0.1456, 0.8864], ["O", 0.2776, 0.9748, 0.9466], ["Mg", 0.2269, 0.6136, 0.8371], ["Mg", 0.1124, 0.6169, 0.913], ["Hf", 0.8392, 0.1602, 0.7213], ["Hf", 0.8432, 0.9418, 0.7988], ["Hf", 0.3263, 0.827, 0.669], ["O", 0.2528, 0.9896, 0.8629], ["O", 0.4937, 0.7156, 0.5564], ["O", 0.7924, 0.2085, 0.5049], ["Hf", 0.193, 0.1145, 0.6029], ["O", 0.7053, 0.6347, 0.7134], ["O", 0.7117, 0.4774, 0.5567], ["O", 0.1312, 0.1146, 0.4664], ["O", 0.6708, 0.032, 0.8149], ["O", 0.8139, 0.5476, 0.8022], ["O", 0.4643, 0.6979, 0.9006], ["O", 0.2474, 0.4983, 0.6461], ["Hf", 0.6066, 0.3652, 0.5997], ["O", 0.4505, 0.2843, 0.8585], ["O", 0.6963, 0.9055, 0.6562], ["O", 0.3834, 0.798, 0.8203], ["O", 0.9845, 0.5812, 0.7356], ["O", 0.2378, 0.5129, 0.9456], ["O", 0.3988, 0.8805, 0.4741], ["O", 0.5292, 0.0612, 0.4957], ["O", 0.753, 0.7087, 0.5823], ["Hf", 0.3825, 0.8566, 0.5523], ["Mg", 0.8273, 0.0046, 0.6308], ["O", 0.0347, 0.5698, 0.4911], ["Mg", 0.8128, 0.8129, 0.6984], ["O", 0.221, 0.7863, 0.5099], ["O", 0.5117, 0.9467, 0.8838], ["O", 0.2264, 0.2514, 0.8851], ["Mg", 0.1148, 0.945, 0.5335], ["O", 0.5381, 0.2649, 0.6498], ["O", 0.1531, 0.7293, 0.6718], ["O", 0.4458, 0.4377, 0.5931], ["Mg", 0.1562, 0.2865, 0.7433], ["Mg", 0.1435, 0.8622, 0.8371], ["Mg", 0.5894, 0.5835, 0.9234], ["O", 0.8667, 0.1462, 0.791], ["O", 0.0196, 0.9535, 0.8053], ["O", 0.3743, 0.5076, 0.8442], ["Mg", 0.8489, 0.8349, 0.546], ["O", 0.3499, 0.695, 0.7169], ["O", 0.1295, 0.1305, 0.9786], ["O", 0.1458, 0.7159, 0.796], ["O", 0.5869, 0.2179, 0.5658], ["O", 0.0327, 0.149, 0.7246], ["O", 0.024, 0.7128, 0.954], ["O", 0.5767, 0.8495, 0.7503], ["O", 0.2998, 0.232, 0.698], ["O", 0.4886, 0.4089, 0.9361], ["Mg", 0.8309, 0.3343, 0.9296], ["Mg", 0.3907, 0.4786, 0.7438], ["O", 0.1956, 0.9879, 0.648], ["O", 0.8607, 0.1652, 0.656], ["O", 0.683, 0.3026, 0.8149], ["Hf", 0.1331, 0.5537, 0.6969], ["Hf", 0.8418, 0.5186, 0.702], ["Mg", 0.6178, 0.9754, 0.7075], ["Mg", 0.9006, 0.7817, 0.9095], ["Mg", 0.9714, 0.6665, 0.7923], ["Hf", 0.3215, 0.4056, 0.895], ["O", 0.02, 0.8258, 0.566], ["O", 0.739, 0.471, 0.9485], ["O", 0.0344, 0.3112, 0.8048], ["O", 0.2878, 0.7895, 0.6017], ["Mg", 0.3256, 0.1399, 0.8349], ["O", 0.7457, 0.6952, 0.9085], ["Mg", 0.0776, 0.9889, 0.697], ["Mg", 0.6444, 0.0625, 0.5446], ["Mg", 0.8483, 0.0605, 0.9124], ["O", 0.8068, 0.3543, 0.7301]]}, "definitions": "The barrier for holes is the channel's valence edge less the insulator's, and that for electrons is the insulator's conduction edge less the channel's. By our own rule, the glass's valence edge passes over one filled level for every 20 anions, which in oxides usually puts it 0.2 to 0.7 eV under the highest, and with nitrogen can put it further. Its conduction edge passes over up to as many empty levels that are spread over fewer than ten atoms.", "run_times": ["r²SCAN and HSE06 on the channel's crystal in our DFT code (8 atoms): 40 s on 16 vCPUs (AMD EPYC).", "melt, quench and vibrations of the glass with PET-MAD, 6 runs (115 atoms): 2,476 to 5,601 s each on 4 vCPUs (AMD EPYC).", "r²SCAN relaxation of the glass in our DFT code, 6 runs (115 atoms): 113 to 581 s each on 16 vCPUs (AMD EPYC, Intel Xeon).", "levels of the glass in our DFT code, once with HSE06 and twice with dielectric-dependent PBE0, 6 runs (115 atoms): 352 to 670 s each on 16 vCPUs (AMD EPYC, Intel Xeon).", "melt and quench of the insulator on the channel with PET-MAD, 10 runs (242 atoms): 709 to 1,594 s each on 16 vCPUs (AMD EPYC, Intel Xeon).", "r²SCAN relaxation of the stack in our DFT code, 10 runs (242 atoms): 151 to 756 s each on 16 vCPUs (AMD EPYC, Intel Xeon)."]}